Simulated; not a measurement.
{"material": "amorphous SiO₂/largely crystalline HfO₂ with an oxide layer of 75% Mo and 25% Ti", "family": "dipole layers between amorphous silica and largely crystalline hafnia", "design": {"dopant": "Mo", "codopant": "Ti", "share": 25}, "added_cations_1e14_per_cm2": {"Mo": 5.44, "Ti": 1.81}, "method": "Learned potentials made this structure. NEP89 quenched the two films, and PET-MAD relaxed them, and then, with every mass set to 25 u, melted the middle of the stack at 5000 K, held it at 3200 K for 4.5 ps, cooled it to 1400 K in 9 ps and then to 100 K, and relaxed it. r²SCAN at 500 eV (PAW, Γ point, dipole correction) then relaxed it for up to 12 steps, towards 0.12 eV/Å. Atoms tagged 0 stayed where the potentials put them, and those tagged 2 moved as one body. The undoped stacks' and crystalline oxides' values were calculated beforehand in the DFT code, with the same PAW files. A threshold shift is the vacuum step of a blank, which is the same stack with a layer of HfO₂, less this stack's.", "check_against_measurements": "This method missed its check: for six elements, differences between mean shifts were 0.32 V off, where 0.25 was allowed and predicting no change gives 0.44. That supports a large change's direction, and not its size. The other quantities are unchecked. No measured shift was compared for Mo. Measured with Ti alone, in other stacks: about +0.25 V for 1 nm of its oxide (Maeng et al., Applied Physics Letters 96, 082905, 2010).", "limits": "There is no silicon channel, gate metal or fixed charge, and the layer was put at the interface by hand. The potentials have no explicit long-range electrostatics. PET-MAD's energies favour large dipoles more than r²SCAN's do, so it probably exaggerates differences between layers. The slab's free faces can set its gap. The melt's height is fixed by an assumed volume for each oxide, which the added thickness mostly repeats.", "note": "This is one small glass. Its step scatters from glass to glass by 0.6 to 1.2 V, depending on the layer, so only the mean of many is a prediction. A state's shares are as the DFT code divides it among the atoms, and another division would give other shares.", "zero_of_the_shifts": "The blank only adds HfO₂ to HfO₂, which should shift nothing, yet its vacuum step lies 0.26 ± 0.05 V from that of the stack with no layer, for an unknown cause. So the zero of these shifts is unsure by about that much, and those from the blank were mostly more negative than the measured ones.", "threshold_shift_of_all_cells_V": {"mean": -0.298, "standard_error": 0.073, "cells": 119, "mean_from_the_stack_with_no_layer": -0.015}, "r2SCAN": {"vacuum_step_hafnia_less_silica_eV": -2.247, "slab_gap_eV": 3.007, "highest_filled_state_shares": {"O": 0.96, "Si": 0.03, "Hf": 0.0, "Mo": 0.01, "Ti": 0.0}, "lowest_empty_state_shares": {"O": 0.4, "Si": 0.0, "Hf": 0.02, "Mo": 0.58, "Ti": 0.01}, "threshold_shift_V": -0.139, "largest_force_left_eV_per_angstrom": 0.103, "dopants": {"Mo": {"effective_coordination_number": 4.01, "oxygen_bond_angstrom": 1.779, "share_of_its_oxygens_on_Si": 0.25, "share_of_its_oxygens_on_Hf": 0.29}, "Ti": {"effective_coordination_number": 4.2, "oxygen_bond_angstrom": 1.863, "share_of_its_oxygens_on_Si": 0.0, "share_of_its_oxygens_on_Hf": 0.78}}, "Si_O_Si_bridges": 45, "oxygens_on_one_Si": 6, "O_O_bonds": 0}, "structure_from_the_learned_potentials": {"cell_angstrom": [10.5, 10.5, 30.0], "elements": "O Si Si Si O O O Si O O O Si Si O Si O Si Si Si O Si O O Si O O O Si Si O O O O O Si O O Si O O Si O O O O Si O O Si O O O O Si O Si O O O Si Si O O Si O O O O O O O O Hf O O Hf O O O O Hf O O Hf Hf O Hf O O O Hf O Hf O O O O O Hf O Hf O O O Hf O O Hf O O Hf Hf O O Hf O O O O Hf Hf O O O O Hf O Hf O O Hf O O O Hf O O O Hf O Hf O O Hf O Mo O Mo O O O Ti O O O O O Mo Ti O O Mo Mo O O O O O O Mo O O O O", "tags": "111000111110010001101110010110011100010110000011001010110000011100100001212122111212211222111112212121112212111121222211221111222212112222221121111111111111111111111111111111", "positions_angstrom": [[3.099, 3.1, 12.088], [3.813, 4.328, 11.299], [6.433, 7.343, 9.036], [1.159, 3.825, 5.84], [6.919, 7.622, 5.856], [6.469, 1.469, 6.077], [0.104, 4.224, 9.809], [6.764, 1.844, 12.302], [3.813, 9.088, 15.265], [7.873, 9.873, 10.806], [2.925, 7.774, 9.888], [8.874, 3.632, 6.165], [10.361, 4.846, 8.341], [2.584, 0.594, 12.824], [3.841, 4.795, 5.644], [1.033, 4.197, 7.427], [7.846, 0.888, 6.754], [8.108, 0.711, 9.923], [4.025, 8.998, 9.772], [4.77, 3.497, 5.245], [6.344, 4.545, 13.074], [9.728, 0.942, 9.857], [8.959, 5.226, 11.398], [8.081, 8.376, 6.739], [1.217, 0.791, 8.077], [2.392, 5.282, 14.556], [1.856, 8.238, 7.257], [2.453, 9.918, 11.744], [0.438, 0.019, 9.287], [8.982, 2.022, 6.459], [10.392, 9.069, 8.709], [5.293, 4.425, 11.878], [5.488, 8.39, 9.782], [5.631, 7.162, 15.49], [2.26, 1.358, 6.974], [3.602, 4.779, 7.243], [3.718, 9.927, 8.467], [7.896, 6.401, 11.561], [2.317, 4.683, 5.051], [7.175, 1.818, 10.707], [3.593, 1.869, 13.051], [7.567, 8.204, 8.299], [1.594, 2.268, 5.825], [10.159, 4.002, 5.214], [4.715, 6.122, 5.322], [6.066, 3.047, 6.128], [3.138, 5.776, 11.574], [5.175, 1.626, 12.686], [0.318, 7.854, 7.733], [0.245, 6.421, 8.506], [1.367, 10.252, 10.589], [8.157, 9.908, 6.198], [2.203, 8.377, 12.269], [4.162, 3.597, 8.185], [7.284, 3.251, 12.917], [2.263, 7.101, 11.231], [7.372, 3.883, 5.604], [3.384, 2.216, 7.786], [7.768, 0.681, 8.34], [3.17, 9.232, 7.091], [5.41, 7.195, 6.332], [3.932, 3.99, 9.722], [7.034, 6.388, 10.179], [0.027, 5.072, 11.192], [5.585, 6.609, 7.847], [2.811, 0.039, 6.198], [3.924, 9.94, 11.057], [9.612, 7.793, 6.612], [8.996, 4.578, 7.488], [4.389, 8.449, 6.4], [5.712, 3.369, 7.7], [0.763, 6.517, 11.108], [4.212, 0.045, 24.52], [4.822, 7.075, 19.462], [5.684, 0.046, 23.135], [3.245, 0.065, 20.84], [2.919, 8.803, 24.892], [8.204, 7.045, 22.941], [1.187, 1.882, 17.457], [7.37, 8.745, 21.182], [1.009, 8.806, 19.119], [8.207, 3.546, 22.942], [1.836, 8.783, 21.16], [4.212, 3.546, 24.523], [6.796, 5.299, 23.426], [4.432, 8.866, 21.097], [8.37, 3.505, 20.807], [5.679, 7.047, 23.133], [0.113, 1.796, 24.943], [0.112, 8.797, 24.945], [5.714, 1.824, 19.582], [4.286, 5.225, 21.059], [0.574, 1.668, 19.534], [9.878, 7.562, 19.687], [2.701, 8.723, 17.786], [2.958, 0.047, 22.934], [5.36, 8.795, 24.948], [7.041, 1.809, 21.269], [9.464, 3.546, 24.523], [7.044, 5.334, 21.253], [1.545, 5.3, 23.421], [9.588, 5.128, 20.658], [8.877, 0.529, 16.483], [6.42, 1.841, 17.506], [1.549, 1.798, 23.42], [0.428, 7.049, 23.13], [4.429, 3.468, 19.268], [6.799, 1.796, 23.428], [4.308, 1.81, 21.113], [9.226, 2.474, 18.639], [5.616, 5.17, 19.519], [8.385, 6.893, 20.838], [5.684, 3.547, 23.136], [1.804, 5.345, 21.337], [1.548, 8.798, 23.418], [0.433, 0.048, 23.129], [0.11, 5.298, 24.946], [5.357, 5.297, 24.949], [1.895, 6.856, 19.325], [3.055, 3.549, 20.819], [9.462, 7.047, 24.522], [8.21, 0.04, 22.942], [1.081, 0.097, 15.43], [8.668, 7.767, 11.873], [7.14, 0.101, 19.375], [8.444, 0.176, 20.829], [2.956, 3.548, 22.939], [9.467, 0.044, 24.522], [8.17, 5.299, 24.896], [8.173, 1.798, 24.897], [3.262, 7.05, 20.846], [2.916, 5.302, 24.892], [8.298, 8.326, 16.212], [7.412, 6.979, 19.05], [6.797, 8.797, 23.426], [2.952, 7.056, 22.936], [0.431, 3.549, 23.13], [2.92, 1.799, 24.891], [4.209, 7.048, 24.521], [5.36, 1.796, 24.948], [5.828, 8.888, 19.547], [1.943, 0.166, 19.285], [8.17, 8.796, 24.899], [9.015, 7.047, 17.673], [5.228, 5.228, 17.467], [8.158, 2.036, 17.198], [5.572, 8.986, 17.49], [3.969, 9.552, 16.87], [0.625, 4.261, 12.455], [7.669, 0.717, 13.017], [9.612, 1.92, 21.045], [9.568, 9.43, 15.852], [0.806, 2.912, 15.113], [10.031, 10.273, 19.684], [1.419, 3.661, 19.48], [0.003, 8.549, 17.294], [8.288, 3.207, 16.004], [0.887, 4.566, 14.289], [0.677, 5.403, 19.56], [6.671, 8.781, 13.339], [1.781, 1.784, 21.258], [8.079, 9.385, 12.689], [6.127, 5.66, 16.004], [7.816, 5.77, 16.55], [3.48, 0.851, 16.781], [10.219, 5.648, 14.884], [4.622, 0.081, 19.268], [10.305, 5.552, 17.989], [7.04, 5.981, 12.873], [1.912, 1.525, 15.887], [9.422, 9.402, 13.953], [6.986, 3.602, 19.377], [3.26, 2.183, 14.613], [5.754, 4.5, 14.59]]}, "structure_after_r2SCAN": {"cell_angstrom": [10.5, 10.5, 30.0], "elements": "O Si Si Si O O O Si O O O Si Si O Si O Si Si Si O Si O O Si O O O Si Si O O O O O Si O O Si O O Si O O O O Si O O Si O O O O Si O Si O O O Si Si O O Si O O O O O O O O Hf O O Hf O O O O Hf O O Hf Hf O Hf O O O Hf O Hf O O O O O Hf O Hf O O O Hf O O Hf O O Hf Hf O O Hf O O O O Hf Hf O O O O Hf O Hf O O Hf O O O Hf O O O Hf O Hf O O Hf O Mo O Mo O O O Ti O O O O O Mo Ti O O Mo Mo O O O O O O Mo O O O O", "tags": "111000111110010001101110010110011100010110000011001010110000011100100001212122111212211222111112212121112212111121222211221111222212112222221121111111111111111111111111111111", "positions_angstrom": [[3.063, 3.123, 12.041], [3.795, 4.355, 11.283], [6.428, 7.349, 9.03], [1.159, 3.825, 5.84], [6.919, 7.622, 5.856], [6.469, 1.469, 6.077], [0.116, 4.239, 9.817], [6.742, 1.872, 12.29], [3.735, 9.171, 15.244], [7.834, 9.898, 10.794], [2.922, 7.795, 9.882], [8.874, 3.632, 6.165], [10.361, 4.846, 8.341], [2.58, 0.62, 12.806], [3.841, 4.795, 5.644], [1.033, 4.197, 7.427], [7.846, 0.888, 6.754], [8.105, 0.735, 9.916], [4.029, 9.008, 9.769], [4.77, 3.497, 5.245], [6.327, 4.574, 13.078], [9.725, 0.942, 9.865], [8.956, 5.254, 11.379], [8.081, 8.376, 6.739], [1.217, 0.791, 8.077], [2.428, 5.423, 14.529], [1.856, 8.238, 7.257], [2.454, 9.936, 11.735], [0.436, 0.021, 9.282], [8.982, 2.022, 6.459], [10.392, 9.069, 8.709], [5.259, 4.46, 11.902], [5.49, 8.401, 9.78], [5.636, 7.289, 15.377], [2.26, 1.358, 6.974], [3.602, 4.779, 7.243], [3.718, 9.927, 8.467], [7.889, 6.422, 11.551], [2.317, 4.683, 5.051], [7.173, 1.842, 10.7], [3.562, 1.912, 13.018], [7.567, 8.204, 8.299], [1.594, 2.268, 5.825], [10.159, 4.002, 5.214], [4.715, 6.122, 5.322], [6.066, 3.047, 6.128], [3.113, 5.796, 11.553], [5.149, 1.667, 12.666], [0.318, 7.854, 7.733], [0.245, 6.421, 8.506], [1.366, 10.262, 10.584], [8.157, 9.908, 6.198], [2.203, 8.399, 12.267], [4.162, 3.597, 8.185], [7.258, 3.275, 12.916], [2.254, 7.132, 11.221], [7.372, 3.883, 5.604], [3.384, 2.216, 7.786], [7.768, 0.681, 8.34], [3.17, 9.232, 7.091], [5.41, 7.195, 6.332], [3.947, 4.008, 9.716], [7.015, 6.396, 10.182], [0.025, 5.117, 11.18], [5.585, 6.609, 7.847], [2.811, 0.039, 6.198], [3.926, 9.952, 11.053], [9.612, 7.793, 6.612], [8.996, 4.578, 7.488], [4.389, 8.449, 6.4], [5.712, 3.369, 7.7], [0.749, 6.566, 11.086], [4.193, 0.223, 24.464], [4.78, 7.266, 19.425], [5.665, 0.224, 23.079], [3.208, 0.248, 20.781], [2.9, 8.981, 24.836], [8.185, 7.222, 22.884], [1.151, 2.01, 17.447], [7.33, 8.919, 21.121], [0.955, 8.972, 19.06], [8.188, 3.723, 22.886], [1.805, 8.953, 21.106], [4.193, 3.724, 24.466], [6.777, 5.476, 23.37], [4.399, 9.056, 21.052], [8.338, 3.674, 20.743], [5.66, 7.225, 23.076], [0.094, 1.973, 24.887], [0.093, 8.975, 24.889], [5.672, 2.013, 19.512], [4.26, 5.406, 21.002], [0.534, 1.835, 19.499], [9.815, 7.753, 19.63], [2.673, 8.881, 17.798], [2.94, 0.224, 22.878], [5.341, 8.972, 24.892], [7.008, 1.99, 21.203], [9.445, 3.723, 24.467], [7.015, 5.506, 21.209], [1.526, 5.478, 23.365], [9.553, 5.3, 20.604], [8.859, 0.681, 16.453], [6.406, 2.035, 17.443], [1.53, 1.976, 23.363], [0.409, 7.227, 23.074], [4.391, 3.654, 19.203], [6.78, 1.974, 23.372], [4.284, 1.996, 21.052], [9.18, 2.653, 18.614], [5.587, 5.366, 19.458], [8.348, 7.058, 20.784], [5.665, 3.725, 23.08], [1.779, 5.518, 21.286], [1.529, 8.976, 23.362], [0.414, 0.225, 23.073], [0.092, 5.475, 24.889], [5.338, 5.475, 24.892], [1.837, 7.017, 19.287], [3.037, 3.729, 20.761], [9.443, 7.224, 24.466], [8.191, 0.218, 22.886], [1.016, 0.29, 15.362], [8.654, 7.792, 11.866], [7.102, 0.28, 19.314], [8.399, 0.355, 20.768], [2.938, 3.726, 22.882], [9.448, 0.222, 24.466], [8.151, 5.476, 24.84], [8.154, 1.976, 24.841], [3.224, 7.229, 20.791], [2.898, 5.48, 24.836], [8.215, 8.497, 16.223], [7.367, 7.086, 19.007], [6.778, 8.974, 23.37], [2.933, 7.233, 22.88], [0.412, 3.726, 23.074], [2.901, 1.977, 24.835], [4.19, 7.226, 24.465], [5.342, 1.974, 24.892], [5.779, 9.077, 19.501], [1.893, 0.335, 19.249], [8.151, 8.973, 24.842], [8.968, 7.194, 17.624], [5.179, 5.444, 17.419], [8.147, 2.197, 17.147], [5.531, 9.135, 17.443], [3.92, 9.683, 16.83], [0.625, 4.36, 12.479], [7.63, 0.738, 13.012], [9.577, 2.091, 21.01], [9.509, 9.561, 15.808], [0.804, 3.125, 15.165], [9.984, 10.445, 19.634], [1.396, 3.826, 19.436], [-0.028, 8.68, 17.231], [8.31, 3.35, 15.939], [0.899, 4.752, 14.29], [0.647, 5.554, 19.507], [6.585, 8.801, 13.241], [1.76, 1.96, 21.209], [8.019, 9.408, 12.652], [6.1, 5.796, 15.948], [7.786, 5.909, 16.504], [3.447, 0.974, 16.732], [10.263, 5.881, 14.861], [4.582, 0.265, 19.21], [10.268, 5.71, 17.949], [7.048, 5.996, 12.871], [1.868, 1.683, 15.86], [9.36, 9.443, 13.942], [6.944, 3.79, 19.322], [3.217, 2.283, 14.564], [5.742, 4.562, 14.595]]}, "run_times": ["melt and quench of 2 cells with the learned potential PET-MAD, 64 runs (174 atoms): 2,381 to 6,620 s each on 4 vCPUs (AMD EPYC, Intel Xeon).", "r²SCAN relaxation, 127 runs (174 atoms): 99 to 1,526 s each on 16 vCPUs (AMD EPYC, Intel Xeon).", "HSE06 single point, 4 runs (174 atoms): 614 to 946 s each on 16 vCPUs (AMD EPYC, Intel Xeon)."]}